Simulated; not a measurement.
{"formula": "CeY3S6", "space_group": "P2_1/m", "property": "magnetic ground state among collinear orders", "method": {"name": "r²SCAN", "program": "dft", "known_error": "On compounds of Ce, Yb and the actinides in our tests, it told rightly whether a magnet has a net moment or is an antiferromagnet in 29 of 41, and gave moments to 30 of 43 that have no magnetic order."}, "notes": ["The moments are spins alone, and a site's is that within a sphere whose radius is about 0.4 of its atom's shortest bond.", "r²SCAN leaves the 4f electron of trivalent Ce at the Fermi level, which can make an insulator a metal. A partly filled 4f shell has several states in r²SCAN, and a calculation can end in one that is up to 0.1 eV per atom above the lowest.", "Beside the open 4f shell of trivalent Ce, Eu or Yb, the gap in r²SCAN usually opens at the 4f levels, and was 4 to 8 times too narrow in our tests on five oxides.", "The moment on Ce is the spin alone, without the orbital moment, which opposes the spin and is usually larger."], "caution": "Some of these results are doubtful; see the notes after them.", "values": {"magnetic_order": "antiferromagnetic", "kind_of_order_is_decided_in_this_method": false, "net_moment_μB_per_formula_unit": 0.0, "site_moments_μB": {"Ce": [0.99, -0.99]}}, "structure": {"cell": {"a": 11.098, "b": 4.008, "c": 11.361, "beta": 108.73}, "sites": [["Ce", "2e", 0.0487, 0.25, 0.1936], ["Y", "2e", 0.1611, 0.25, 0.5865], ["Y", "2e", 0.4408, 0.25, 0.3328], ["Y", "2e", 0.6797, 0.25, 0.0017], ["S", "2e", 0.1177, 0.25, 0.9627], ["S", "2e", 0.395, 0.25, 0.5589], ["S", "2e", 0.4775, 0.25, 0.1114], ["S", "2e", 0.7347, 0.25, 0.7721], ["S", "2e", 0.8046, 0.25, 0.2511], ["S", "2e", 0.9178, 0.25, 0.5935]], "relaxed_in": "r²SCAN", "starting_structure": "a calculated one from the Materials Project"}, "ground_state": {"method": "r²SCAN", "program": "dft", "energy_above_hull_meV_per_atom": 0}, "notes_on_the_results": {"notes": ["By their coarse meshes of k-points, the list's energies can be several meV off.", "The magnetic order is undecided, since the lowest states are too close to rank with confidence. One of them has a net moment of 1.0 μB per formula unit, and the values are for another. Spins are opposed in all of the Ce–Ce pairs at 4.01 Å and in half at 4.64 Å. The spins form (010) layers 2.0 Å apart, two up and two down.", "This is the lowest state found from 11 collinear starts. The list's distances and energies, per Ce, are from rougher runs with fewer k-points, on the structure relaxed from parallel spins. With the full k-points, and relaxed only where that promised a gain, this state lies 0.7 meV per Ce below parallel spins. Relaxing this order promised next to no gain, so its structure is the one to which the parallel start relaxed. The gap depends on the order: in r²SCAN and on the same k-points, another state, with a net moment of 1.0 μB per formula unit, has a gap that is 0.09 eV narrower. The list leaves out further states, from +113 up."]}}